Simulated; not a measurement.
{"formula": "CdCr2Se4", "space_group": "Fd-3m", "property": "relaxed structure and ground state", "method": {"name": "PBEsol", "program": "VASP 6.6.1", "in_general": "The crystal is relaxed with density functional theory in VASP, a plane-wave PAW code, using PBEsol, a GGA functional, with spin. DFT starts from a learned potential's guess (PET-MAD or PET-OMat) where that lies near the starting structure, and from the starting structure too where the guess goes far. A few collinear magnetic orders are tried wherever a moment survives, and the relaxation keeps the starting symmetry unless such an order lowers it. All this is at 0 K, for perfectly ordered crystals, without zero-point energy, spin–orbit coupling, a Hubbard U or long-range dispersion forces. VASP gives the energies, forces and stresses, and our own optimiser moves the atoms and the cell, with the stress corrected for the finite cutoff."}, "values": {"volume_Å3_per_atom": 21.78, "density_g_per_cm3": 5.8, "formation_energy_eV_per_atom": -0.503, "band_gap_eV": 0.16, "least_direct_gap_eV": 0.26, "magnetic_order": "ferromagnetic", "net_spin_moment_μB_per_formula_unit": 6.0, "largest_atomic_spin_moment_μB": 2.8}, "structure": {"origin_choice": 2, "cell": {"a": 10.685}, "sites": [["Cd", "8a", 0.125, 0.125, 0.125], ["Cr", "16d", 0.5, 0.5, 0.5], ["Se", "32e", 0.2653, 0.2653, 0.2653]], "relaxed_in": "PBEsol", "starting_structure": "a measured one from the Crystallography Open Database", "before_relaxation": {"space_group": "Fd-3m", "origin_choice": 2, "cell": {"a": 10.74}, "sites": [["Cd", "8a", 0.125, 0.125, 0.125], ["Cr", "16d", 0.5, 0.5, 0.5], ["Se", "32e", 0.2644, 0.2644, 0.2644]]}}, "measured": ["Measured at an unlisted temperature: a = 10.740 Å (Raccah et al., Journal of Applied Physics, 1966; COD 9012053). The relaxed volume is 1.5% smaller. In the measured cell, the relaxed fractional coordinates put every atom within 0.02 Å of its measured place."], "notes_on_the_results": {"notes": ["Relaxed CdCr₂Se₄: space group Fd-3m, 14 atoms in the primitive cell, 21.78 Å³ per atom, 5.80 g/cm³", "Neighbours: Cd has 4 Se at 2.60 Å [CdSe₄ tetrahedron]. Cr has 6 Se at 2.52 Å [CrSe₆ octahedron, angles 82 to 98°]. Se has 3 Cr at 2.52 Å and 1 Cd at 2.60 Å. The shortest Cr–Cr distance is 3.78 Å.", "Formation energy: −0.503 eV per atom, from hcp Cd (space group P6_3/mmc), bcc Cr (space group Im-3m) and trigonal Se (space group P3_121).", "Magnetism: ferromagnetic, with a net moment of 6.00 μB per formula unit (μ₀M = 0.459 T). The moments within atomic spheres, whose radii are about 0.4 of each atom's shortest bond and so grow with it, are Cr 2.80, Se −0.07 μB.", "This is the lowest state found from six collinear starts. On the structure relaxed from parallel spins, rougher runs with fewer k-points give the states these energies in meV per Cr, by the share of Cr–Cr pairs that are opposed: parallel, 0; 1/4 at 3.78 Å and half at 6.54 Å, +13.4; 1/3 at 3.78 Å and 2/3 at 6.54 Å, +16.2; 2/3 at 3.78 Å and 1/3 at 6.54 Å, +48. With each relaxed and with the full k-points, the best other state lies 12.4 meV per Cr higher. The gap depends on that small lead: on the k-points of the final runs in PBEsol, the opposed order at +12.4 meV per Cr has a gap about 0.6 eV wider than this one's. The list leaves out further states, from +62 up.", "Band gap (PBEsol): 0.16 eV, from the top of the valence bands at a point near k = (0.41, 0.35, 0) in the majority spin to the bottom of the conduction bands at Γ in the other. The least direct gap within one spin is 0.26 eV, at Γ. Here k is in the reciprocal axes of the conventional cell."]}, "run_times": {"this_calculation": ["VASP, PBEsol single point, 6 runs (14 atoms): from 27 s (3×3×3 k-mesh, light settings) to 73 s (4×4×4 k-mesh, spin-polarised) on 16 vCPUs, summing to 4.9 min.", "VASP, PBEsol single point, 4 runs (28 atoms, 32 k-points, spin-polarised): from 2.9 min to 5.6 min (both of those: light settings) on 32 vCPUs, summing to 18 min.", "The learned potential PET-OMat, finite-difference Hessian to precondition DFT's relaxation, 2 runs: 9 s (14 atoms) and 10 s (28 atoms) on 4 vCPUs (AMD EPYC).", "VASP, PBEsol relaxation (14 atoms, 3×3×3 k-mesh, spin-polarised, 2 steps): 77 s on 16 vCPUs (Intel Xeon).", "VASP, PBEsol relaxation (28 atoms, 25 k-points, spin-polarised, 4 steps): 10 min on 32 vCPUs (AMD EPYC).", "VASP, PBEsol single point with band energies (14 atoms, 4×4×4 k-mesh, bands at 57 k-points, spin-polarised): 6.5 min on 16 vCPUs (AMD EPYC).", "Together these used 18 vCPU-hours."]}}